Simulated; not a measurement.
{"formula": "AlTi4Se4S4", "space_group": "F-43m", "property": "effective masses", "method": {"name": "r²SCAN without spin–orbit coupling or phonons, as the bare bands' conductivity masses, averaged over each edge's carriers at 300 K", "program": "The DFT code and BoltzTraP2 26.3.1", "known_error": "We have no test on magnets or on bands as narrow as its holes', whose masses depend strongly on the functional, and whose real carriers often hop as small polarons."}, "notes": ["The distance to the next band is the least at one k-point, among the states within 0.1 eV of the edge.", "The masses are averaged over magnetic domains.", "The moments are held in their order, which a real crystal may have lost at 300 K. Another order, even of nearly the same energy, can halve or double a heavy mass.", "The remaining notes are on the crystal's structure and ground state.", "r²SCAN can choose the wrong magnetic order, or give one to a crystal that really has none."], "caution": "Some of these results are doubtful; see the notes after them.", "values": {"electron_mass_mₑ": 1.8, "electron_density_of_states_mass_mₑ": 1.8, "effective_density_of_conduction_states_at_300_K_per_cm3": 6.3e+19, "distance_to_the_next_conduction_band_of_its_spin_eV": 0.08, "hole_mass_mₑ": 3.1, "hole_density_of_states_mass_mₑ": 2.9, "effective_density_of_valence_states_at_300_K_per_cm3": 1.2e+20, "distance_to_the_next_valence_band_of_its_spin_eV": 0.03}, "structure": {"cell": {"a": 10.361}, "sites": [["Al", "4a", 0, 0, 0], ["Ti", "16e", 0.3924, 0.3924, 0.3924], ["Se", "16e", 0.1329, 0.1329, 0.1329], ["S", "16e", 0.6208, 0.6208, 0.6208]], "relaxed_in": "r²SCAN", "starting_structure": "a calculated one, made by putting other elements into a structure from the Materials Project or the Crystallography Open Database and relaxing it with the learned potential PET-OMat"}, "ground_state": {"method": "r²SCAN", "program": "dft", "energy_above_hull_meV_per_atom": 12, "magnetic_order": "antiferromagnetic"}, "notes_on_the_results": {"notes": ["The gap of these bands, 0.11 eV, is well under HSE06's, 1.09, but HSE06 can overstate the gaps of such compounds, so either may be the nearer.", "The real crystal may be a metal, without these band edges.", "The magnetic cell is twice as large as the crystal's primitive cell. That folds the bands, so the next band can be the same one, brought from another wavevector.", "The remaining notes are on the crystal's structure and ground state.", "Calculated moments can open a gap as narrow as this crystal's in one that is really a metal, as r²SCAN's do in TaSe₂, though a real gap may also be wider."]}, "run_times": {"this_property": ["r²SCAN single point with band energies, 5 runs (26 atoms, 216 k-points, spin-polarised): from 52 s (bands at 18 k-points) to 6.3 min (bands at 320 k-points) on 16 vCPUs (AMD EPYC), summing to 16 min.", "BoltzTraP2, band interpolation and Boltzmann transport (26 atoms, 18 bands, 154 irreducible k-points): 5 s on 4 vCPUs (AMD EPYC).", "Together these used 4.4 vCPU-hours."]}}